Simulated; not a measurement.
{"formula": "LaY2Ni3In3", "space_group": "Amm2", "property": "Bader charges", "method": {"name": "r²SCAN, with Bader's analysis of the density", "program": "our DFT code", "known_error": "In our tests on over 100 crystals, our DFT code's and VASP's mean charges of an element differed by 0.01 e in the median, and by about 0.3 e at most, in perchlorates, where our DFT code's match a calculation with all the electrons."}, "notes": ["Sites are numbered by element in the order of the structure's list, and are given only where an element's atoms differ by 0.05 e or more.", "A Bader charge is not an oxidation state: in a salt it's usually smaller, and in an alloy it also counts how the atoms share the space.", "Our own script averages the atoms' charges, and gives any maximum of the density on a bond between two like atoms of a non-metal or metalloid to those atoms.", "Electrons between the atoms, as in an electride, count as an atom's unless the density has a maximum there."], "values": {"mean_charges_e": {"La": 1.23, "Y": 1.6, "Ni": -1.07, "In": -0.4}, "charges_of_unlike_sites_e": {"Ni1": -0.83, "Ni2": -1.19}, "mean_basin_volumes_Å3": {"La": 22.0, "Y": 16.2, "Ni": 20.1, "In": 23.9}}, "structure": {"cell": {"a": 3.821, "b": 12.869, "c": 7.586}, "sites": [["La", "2a", 0, 0, 0], ["Y", "4d", 0, 0.2054, 0.375], ["Ni", "2a", 0, 0, 0.5832], ["Ni", "4e", 0.5, 0.1662, 0.0796], ["In", "2b", 0.5, 0, 0.3414], ["In", "4e", 0.5, 0.1292, 0.7021]], "relaxed_in": "r²SCAN", "starting_structure": "a calculated one from the Open Quantum Materials Database"}, "ground_state": {"method": "r²SCAN", "program": "our DFT code", "energy_above_hull_meV_per_atom": 24, "magnetic_order": "none"}, "run_times": {"this_property": ["Our DFT code, r²SCAN single point with Bader charges (9 atoms, 480 k-points): 62 s on 4 vCPUs (AMD EPYC)."]}}